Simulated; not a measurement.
{"material": "Si/Ge on Si₀.₇₅Ge₀.₂₅(110)", "family": "junctions of silicon, germanium and tin", "design": {"substrate": "Si0.75Ge0.25", "face": "110", "first": "Si", "second": "Ge"}, "junction": "Si/Ge on Si₀.₇₅Ge₀.₂₅(110)", "substrate": "Si0.75Ge0.25", "face": "110", "method": "VASP. Each layer is strained to the substrate's lattice and relaxed in r²SCAN+rVV10. Its band edges are HSE06's, plus the shift that spin–orbit coupling gives the valence edge in r²SCAN. A superlattice of the two, relaxed in r²SCAN, lines them up. An alloy's conduction edge is the centre of its lowest unfolded valley.", "check_against_measurements": {"summary": "Against 19 measured junctions on (001), the barrier for holes missed by 0.10 eV on average, which passed narrowly. Most were measured by only one laboratory each, 17 have pure silicon as one side, and only three differ in tin, by up to 10%. The four barriers for electrons all join silicon to alloys with at most 35% germanium, so those in germanium-rich or tin alloys are unchecked, as are junctions of germanium with its tin alloys, the (110) face and the gaps.", "properties": {"barrier for holes": {"bar": "met", "least_change_taken_as_resolved": "0.2 eV"}, "barrier for electrons": {"bar": "missed, with only four measured junctions against the six needed, though those were 0.05 eV off on average", "least_change_taken_as_resolved": "0.2 eV"}}}, "limits": "The atoms are at rest and the interfaces abrupt. Each layer is taken as coherent and uniform, whether or not it could be grown so. This method's gaps are mostly too small, by up to about 0.3 eV in cubic III–V compounds, 0.5 in cubic II–VI ones and 0.9 in ZnO, so it can close a narrow gap that is really open.", "definition": "A barrier is the step in energy that a carrier meets in passing from the first layer into the second, as the mean of the superlattice's two interfaces. For electrons it is the second layer's conduction edge less the first's, and for holes the first layer's valence edge less the second's.", "barriers_eV": {"HSE06": {"electrons": 0.338, "holes": -0.888}, "HSE06 with spin–orbit coupling": {"electrons": 0.338, "holes": -0.958}}, "alignment_as_calculated": "of type II, with electrons in the first layer and holes in the second, whose edges lie 0.09 eV apart (within the method's error of touching)", "first_layer": {"material": "Si", "cell": "four atoms", "unstrained_a_by_Vegards_law_A": 5.432, "mean_strain_in_plane_percent": 0.99, "strain_along_growth_axis_percent": -0.47, "mean_tensile_stress_in_plane_GPa": 2.2, "mean_bond_lengths_A": {"Si–Si": 2.364}, "band_gap_eV": {"HSE06": 1.056, "HSE06 with spin–orbit coupling": 1.052}, "HSE06_valleys_above_conduction_edge_eV": {"Δ": [-0.0, -0.0, 0.05], "X": [0.15, 0.15, 0.1], "L": [0.95, 0.95, 1.1, 1.1], "Γ": [2.07]}, "r2SCAN_splitting_of_top_two_valence_bands_eV": 0.118, "structure_before_relaxing": {"cell_A": [[3.879, 0.0, 0.0], [0.0, 5.486, 0.0], [0.0, 0.0, 3.818]], "symbols": ["Si", "Si", "Si", "Si"], "positions_A": [[0.0, 0.0, 0.955], [0.0, 1.372, 2.864], [1.94, 2.743, 2.864], [1.94, 4.114, 0.955]]}, "structure_after_relaxing": {"cell_A": [[3.879, 0.0, 0.0], [0.0, 5.486, 0.0], [0.0, 0.0, 3.823]], "symbols": ["Si", "Si", "Si", "Si"], "positions_A": [[0.0, -0.005, 0.956], [-0.0, 1.376, 2.867], [1.94, 2.738, 2.867], [1.94, 4.119, 0.956]]}}, "second_layer": {"material": "Ge", "cell": "four atoms", "unstrained_a_by_Vegards_law_A": 5.65, "mean_strain_in_plane_percent": -2.9, "strain_along_growth_axis_percent": 1.56, "mean_tensile_stress_in_plane_GPa": -5.6, "mean_bond_lengths_A": {"Ge–Ge": 2.413}, "band_gap_eV": {"HSE06": 0.506, "HSE06 with spin–orbit coupling": 0.432}, "HSE06_valleys_above_conduction_edge_eV": {"L": [0.58, 0.58, 0.0, 0.0], "X": [0.59, 0.59, 0.01], "Δ": [0.39, 0.39, 0.02], "Γ": [0.55]}, "r2SCAN_splitting_of_top_two_valence_bands_eV": 0.158, "structure_before_relaxing": {"cell_A": [[3.879, 0.0, 0.0], [0.0, 5.486, 0.0], [0.0, 0.0, 4.066]], "symbols": ["Ge", "Ge", "Ge", "Ge"], "positions_A": [[0.0, 0.0, 1.017], [0.0, 1.372, 3.05], [1.94, 2.743, 3.05], [1.94, 4.114, 1.017]]}, "structure_after_relaxing": {"cell_A": [[3.879, 0.0, 0.0], [0.0, 5.486, 0.0], [0.0, 0.0, 4.057]], "symbols": ["Ge", "Ge", "Ge", "Ge"], "positions_A": [[0.0, 0.018, 1.014], [-0.0, 1.353, 3.043], [1.94, 2.761, 3.043], [1.94, 4.096, 1.014]]}}, "superlattice_before_relaxing": {"cell_A": [[3.879, 0.0, 0.0], [0.0, 5.486, 0.0], [0.0, 0.0, 31.521]], "symbols": ["Si", "Si", "Si", "Si", "Si", "Si", "Si", "Si", "Si", "Si", "Si", "Si", "Si", "Si", "Si", "Si", "Ge", "Ge", "Ge", "Ge", "Ge", "Ge", "Ge", "Ge", "Ge", "Ge", "Ge", "Ge", "Ge", "Ge", "Ge", "Ge"], "positions_A": [[0.0, 5.481, 0.956], [0.0, 1.376, 2.867], [1.94, 2.738, 2.867], [1.94, 4.119, 0.956], [0.0, 5.481, 4.779], [0.0, 1.376, 6.69], [1.94, 2.738, 6.69], [1.94, 4.119, 4.779], [0.0, 5.481, 8.602], [0.0, 1.376, 10.513], [1.94, 2.738, 10.513], [1.94, 4.119, 8.602], [0.0, 5.481, 12.425], [0.0, 1.376, 14.336], [1.94, 2.738, 14.336], [1.94, 4.119, 12.425], [0.0, 0.018, 16.306], [0.0, 1.353, 18.335], [1.94, 2.761, 18.335], [1.94, 4.096, 16.306], [0.0, 0.018, 20.364], [0.0, 1.353, 22.392], [1.94, 2.761, 22.392], [1.94, 4.096, 20.364], [0.0, 0.018, 24.421], [0.0, 1.353, 26.45], [1.94, 2.761, 26.45], [1.94, 4.096, 24.421], [0.0, 0.018, 28.478], [0.0, 1.353, 30.507], [1.94, 2.761, 30.507], [1.94, 4.096, 28.478]]}, "superlattice_after_relaxing": {"cell_A": [[3.879, 0.0, 0.0], [0.0, 5.486, 0.0], [0.0, 0.0, 31.521]], "symbols": ["Si", "Si", "Si", "Si", "Si", "Si", "Si", "Si", "Si", "Si", "Si", "Si", "Si", "Si", "Si", "Si", "Ge", "Ge", "Ge", "Ge", "Ge", "Ge", "Ge", "Ge", "Ge", "Ge", "Ge", "Ge", "Ge", "Ge", "Ge", "Ge"], "positions_A": [[-0.0, 5.467, 0.985], [-0.0, 1.38, 2.876], [1.94, 2.734, 2.876], [1.94, 4.134, 0.985], [-0.0, 5.48, 4.782], [-0.0, 1.377, 6.692], [1.94, 2.738, 6.692], [1.94, 4.12, 4.782], [0.0, 5.481, 8.602], [0.0, 1.377, 10.512], [1.94, 2.737, 10.512], [1.94, 4.12, 8.602], [0.0, 5.477, 12.418], [0.0, 1.391, 14.308], [1.94, 2.724, 14.308], [1.94, 4.124, 12.418], [-0.0, 0.031, 16.274], [-0.0, 1.349, 18.321], [1.94, 2.765, 18.321], [1.94, 4.083, 16.274], [0.0, 0.02, 20.356], [0.0, 1.352, 22.389], [1.94, 2.763, 22.389], [1.94, 4.095, 20.356], [0.0, 0.02, 24.422], [-0.0, 1.351, 26.456], [1.94, 2.763, 26.456], [1.94, 4.095, 24.422], [-0.0, 0.022, 28.491], [-0.0, 1.34, 30.539], [1.94, 2.775, 30.539], [1.94, 4.092, 28.491]]}, "run_times": ["r²SCAN+rVV10 relaxation of a strained layer in VASP, 2 runs (4 atoms): 63 to 198 s each on 16 vCPUs (AMD EPYC).", "r²SCAN and HSE06 levels of a strained layer in VASP, 2 runs (4 atoms): 29 to 234 s each on 16 vCPUs (AMD EPYC, Intel Xeon).", "r²SCAN levels of a strained layer, without and with spin–orbit coupling, in VASP, 2 runs (4 atoms): 26 to 76 s each on 16 vCPUs (AMD EPYC).", "r²SCAN relaxation of the superlattice in VASP (32 atoms): 765 s on 16 vCPUs (AMD EPYC)."]}